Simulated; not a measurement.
{"formula": "TlTaS3", "space_group": "Pnma", "property": "point defect", "of": {"defect": "N on S's site", "site": ["S", "4c", 0.479, 0.25, 0.0982]}, "method": {"name": "r²SCAN supercell at one k-point, searched from several starting structures in PBEsol, corrected for its size, and set against HSE06's band edges", "program": "VASP 6.6.1, with our DFT code for the band edges and the permittivity, and pydefect 0.10.1 for the correction", "known_error": "Twenty-four acceptors' levels were 0.26 eV from measured ones on average, and mostly too deep, and localised holes were up to 0.8 eV too deep; formation energies were 0.5 eV off for Schottky and Frenkel pairs, nearly all in halides, and a like calculation of neutral oxygen vacancies was 0.8 eV off."}, "notes": ["N₂ is taken as no richer than at 1000 K and 1 bar, and all else is at 0 K.", "Only the nearest neighbours are listed, so longer bonds may be left out."], "caution": "Some of these results are doubtful; see the notes after them.", "values": {"host_band_gap_eV": 1.09, "stable_charges": [0, -1], "further_charges_may_be_stable": true, "transition_levels": [{"charges": "0/-1", "above_valence_band_eV": 0.06, "below_conduction_band_eV": 1.03}], "formation_energy_with_fermi_level_at_valence_band_top_eV": {"+1": 2.51, "0": 2.19, "-1": 2.25}, "formation_energy_with_fermi_level_in_mid_gap_eV": 1.71, "growth_for_these_energies": {"favours_the_defect": "most", "chemical_potentials_from_elements_at_0_K_eV": {"N": -1.03, "S": -0.39}, "in_equilibrium_with": ["N₂ gas at 1000 K and 1 bar", "solid TlTa₃S₆ (structure by analogy)", "solid Tl₃TaS₄ (structure by analogy)"]}, "unpaired_electrons": {"0": 1, "-1": 0}}, "structure": {"cell": {"a": 9.34, "b": 3.519, "c": 14.456}, "sites": [["Tl", "4c", 0.0253, 0.25, 0.1726], ["Ta", "4c", 0.3389, 0.25, 0.9305], ["S", "4c", 0.2461, 0.25, 0.7875], ["S", "4c", 0.3082, 0.25, 0.5], ["S", "4c", 0.479, 0.25, 0.0982]], "relaxed_in": "r²SCAN", "starting_structure": "a measured one from the Crystallography Open Database"}, "ground_state": {"method": "r²SCAN", "program": "our DFT code", "energy_above_hull_meV_per_atom": 0, "magnetic_order": "none"}, "notes_on_the_results": {"notes": ["Charges from +1 to −1 were calculated, in a supercell of 60 atoms whose images lie 10.0 Å apart. There, at one mean-value k-point, away from Γ, VASP relaxed twelve defect structures with PBEsol, and then, with r²SCAN, the best at each charge that the defect held. A relaxation stops, often at its first step in the second functional, once it is predicted to gain under 4 meV more in the first or 8 meV in the second, and that gain is counted. One that runs out of steps may have up to 50 meV left. The size correction (after Kumagai and Oba) uses a static permittivity of 20 to over 200 by axis. Of three sites it is on the one that is lowest at a charge of −1, by 0.24 and 0.93 eV in PBEsol. Its other charges were started only there, and on another site its levels may differ.", "Aligned by the mean electrostatic potential, HSE06's valence-band top lies 0.21 eV below r²SCAN's, and its conduction-band bottom 0.16 eV above r²SCAN's, whose gap is 0.73 eV with the supercell's settings. These values leave out spin–orbit coupling, which hardly changes the ground state's gap. Unless it is said below, a deep level stays put while those edges move, so its depth changes by that edge's shift.", "At the level (0/−1) the hole is localised on a pair of S that were 3.39 Å apart. Its energy is taken from the orbital that it empties, in the distorted cell with that orbital filled, since r²SCAN would spread it out, and moves with the valence-band top from r²SCAN to HSE06. In our tests holes that spread this far over their neighbours came out 0.2 to 0.3 eV too deep in a cell of the usual size. So this acceptor may really be shallow. It isn't known whether the defect can turn positive, since no starting structure put a second hole into the first one's distortion.", "At a charge of −1, it has 3 Ta at 1.97 to 2.21 Å, where S had 3 Ta at 2.48 to 2.75 Å, and lies 0.6 Å off the site. At a charge of 0 the defect has the localised hole. It is shared by two S, which close from 3.39 to 2.93 Å and hold 29% and 24% of its orbital.", "At a charge of +1 it or the atoms near it can rearrange, but the best such structure that was found misses being stable by 0.31 eV where it comes nearest: it has 1 S at 1.85 Å and 3 Ta at 2.12 to 2.30 Å, where S had 3 Ta at 2.48 to 2.75 Å, and lies 1.3 Å off the site.", "These further numbers aren't settled. The distortion that traps the hole costs 0.62 eV, so that its light would peak at 0.42 eV.", "The remaining notes are on the crystal's structure and ground state.", "Without spin–orbit coupling, a narrow gap in r²SCAN of a compound of Sb, Te, Hg or Tl can be too wide as well as too narrow."]}, "run_times": {"this_property": ["Our DFT code, r²SCAN single point (20 atoms, 20 k-points): 9 s on 4 vCPUs (AMD EPYC).", "Our DFT code, r²SCAN single point (20 atoms, 84 k-points): 19 s on 4 vCPUs (AMD EPYC).", "Our DFT code, HSE06 single point with band energies (20 atoms, 32 k-points, bands at 3 k-points): 2.1 min on 32 vCPUs (AMD EPYC).", "Our DFT code, HSE06 single point (20 atoms, 32 k-points): 93 s on 32 vCPUs (AMD EPYC).", "Our DFT code, r²SCAN single point with band energies (20 atoms, 48 k-points, bands at 4 k-points): 17 s on 4 vCPUs (AMD EPYC).", "Our DFT code, r²SCAN DFPT Γ-point phonons, permittivity and Born charges with their ground state (20 atoms, 84 k-points, 384-point k-mesh for the density and further k-points of its own for the field's response): 4.6 min on 16 vCPUs (AMD EPYC).", "Our DFT code, r²SCAN DFPT Γ-point phonons with their ground state (20 atoms, 330 k-points): 4.2 min on 16 vCPUs (AMD EPYC).", "pydefect, finite-size charge corrections, 21 runs: 3 to 4 s each on 4 vCPUs, summing to 74 s.", "Its runs, timed or not, include those on the perfect crystal, and any on an element, but not those behind its hull of competing phases."]}}